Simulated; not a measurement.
{"formula": "Nd4Cu2O7", "space_group": "C2/m", "property": "Seebeck coefficient against doping and temperature", "of": {"carriers": "electrons"}, "method": {"name": "Boltzmann equation at a constant relaxation time, on r²SCAN's bands with spin–orbit coupling", "program": "VASP 6.6.1 and BoltzTraP2 26.3.1", "known_error": "In our only tests with gaps over 1 eV in r²SCAN, on three oxides and TiCoSb, whose gaps reach 2.2 eV, it fell short of all 14 measured coefficients, typically by a third."}, "notes": ["The bands are VASP's, with its own PAW files, since our DFT code can't give spin–orbit coupling with the PAW files that we made to hold 4f in the core. So their gap without the coupling can differ from the ground state's.", "BoltzTraP2 interpolated the bands from 277 k-points that symmetry leaves distinct, and misses further points near the edges by about 1 meV.", "Each mass is that of one parabolic band with as many electrons and the same conductivity or Seebeck coefficient.", "The values without an axis are for grains of all orientations side by side. In so low a symmetry the axes are the conductivity's principal ones, which are found anew at each doping and temperature.", "While one sign of carrier conducts, the coefficient depends on how the relaxation time changes with energy, and not on its length. The second set of values has scattering in proportion to the density of states, which in doped crystals missed measurements by more, nearly always falling short, and sometimes had the wrong sign.", "Doping only moves the Fermi level in the static crystal's bands, which is crude at 10²¹ per cm³. Phonon drag and polarons are left out, and whether the crystal can be so doped or so heated isn't calculated.", "The remaining notes are on the crystal's structure and ground state.", "Nd is calculated as trivalent, with its 4f electrons held in the core, so their moment and levels are left out. Its PAW file is pslibrary's, regenerated with an added f projector that was set by agreement with VASP.", "r²SCAN binds monovalent Cu in oxides too weakly against divalent Cu and the metal, by about 0.1 eV for each Cu atom in our test against measurement. So it makes Cu₂O unstable against CuO and Cu, though the real one is stable.", "r²SCAN puts Cu's and Ag's filled d levels too high, so such a compound's gap is typically 0.8 to 1.5 eV too narrow, and can close."], "caution": "Some of these results are doubtful; see the notes after them.", "values": {"net_doping_per_cm3": [1e+18, 1e+19, 1e+20, 1e+21], "seebeck_coefficient_microvolt_per_K": {"300 K": [-402, -212, -68, -40], "600 K": [-493, -298, -125, -67], "900 K": [-555, -358, -179, -93]}, "seebeck_coefficient_with_scattering_by_density_of_states_microvolt_per_K": {"300 K": [-352, -168, -42, 86], "600 K": [-442, -248, -83, 55], "900 K": [-494, -298, -116, 29]}, "seebeck_coefficient_by_axis_microvolt_per_K": {"best conducting": {"300 K": [-403, -212, -68, -51], "600 K": [-495, -299, -128, -85], "900 K": [-561, -365, -188, -114]}, "second": {"300 K": [-402, -211, -67, -25], "600 K": [-491, -296, -122, -40], "900 K": [-547, -350, -168, -58]}, "third": {"300 K": [-403, -212, -68, -30], "600 K": [-493, -298, -124, -51], "900 K": [-551, -355, -174, -69]}}, "conductivity_over_relaxation_time_1e18_per_ohm_m_s": {"300 K": [0.059, 0.59, 5.6, 34], "600 K": [0.057, 0.57, 5.4, 32], "900 K": [0.053, 0.52, 4.9, 29]}, "conductivity_over_relaxation_time_by_axis_1e18_per_ohm_m_s": {"best conducting": {"300 K": [0.084, 0.84, 8.0, 55], "600 K": [0.082, 0.81, 7.8, 53], "900 K": [0.077, 0.76, 7.3, 50]}, "second": {"300 K": [0.055, 0.55, 5.1, 26], "600 K": [0.052, 0.52, 4.9, 23], "900 K": [0.048, 0.47, 4.4, 21]}, "third": {"300 K": [0.038, 0.38, 3.6, 20], "600 K": [0.037, 0.36, 3.5, 18], "900 K": [0.034, 0.33, 3.1, 17]}}, "fermi_level_above_the_conduction_band_bottom_eV": {"300 K": [-0.05, 0.01, 0.15, 0.49], "600 K": [-0.17, -0.04, 0.14, 0.46], "900 K": [-0.3, -0.12, 0.1, 0.42]}, "conductivity_mass_in_electron_masses": {"300 K": [0.48, 0.48, 0.5, 0.84], "600 K": [0.5, 0.5, 0.52, 0.89], "900 K": [0.54, 0.54, 0.57, 0.96]}, "seebeck_mass_in_electron_masses": {"300 K": [0.49, 0.49, 0.5, 1.3], "600 K": [0.5, 0.5, 0.51, 1.1], "900 K": [0.54, 0.54, 0.57, 1.1]}, "highest_power_factor_over_relaxation_time_1e10_W_per_m_K2_s": {"300 K": 5.4, "600 K": 14, "900 K": 25}, "doping_at_that_power_factor_per_cm3": {"300 K": 1e+21, "600 K": 1e+21, "900 K": 1e+21}, "seebeck_coefficient_at_that_power_factor_microvolt_per_K": {"300 K": -40, "600 K": -67, "900 K": -93}, "with_a_coefficient_of_at_least_100_microvolt_per_K": {"highest_power_factor_over_relaxation_time_1e10_W_per_m_K2_s": {"300 K": 3.1, "600 K": 8.5, "900 K": 23}, "doping_at_that_power_factor_per_cm3": {"300 K": 3e+19, "600 K": 9e+19, "900 K": 7e+20}, "seebeck_coefficient_at_that_power_factor_microvolt_per_K": {"300 K": -132, "600 K": -132, "900 K": -101}}, "gap_of_these_bands_eV": 1.91}, "structure": {"cell": {"a": 12.765, "b": 3.772, "c": 8.484, "beta": 109.48}, "sites": [["Nd", "4i", 0.3421, 0, 0.6812], ["Nd", "4i", 0.3573, 0, 0.1667], ["Cu", "2a", 0, 0, 0], ["Cu", "2c", 0, 0, 0.5], ["O", "2b", 0, 0.5, 0], ["O", "4i", 0.0093, 0, 0.292], ["O", "4i", 0.2534, 0, 0.8805], ["O", "4i", 0.2747, 0, 0.3846]], "relaxed_in": "r²SCAN", "starting_structure": "a calculated one from the Materials Project"}, "ground_state": {"method": "r²SCAN", "program": "our DFT code", "energy_above_hull_meV_per_atom": 38, "magnetic_order_without_4f_moments": "none"}, "notes_on_the_results": {"notes": ["The bands have a gap of 1.91 eV, against a gap of 1.94 eV without spin–orbit coupling. The 4f electrons of Nd are held in the core. That leaves out their moments, which would scatter the carriers, and their levels, which may lie in the gap and trap them.", "Within 0.3 eV of their bottom, the conduction bands have minima at Γ (one valley).", "The highest power factor is sought among the dopings of 10¹⁷ to 10²¹ per cm³ that give the coefficient the carriers' own sign, and leave the Fermi level within 0.5 eV of the gap. At 300, 600 and 900 K it is still rising at one of those limits. At 300, 600 and 900 K its coefficient is under 100 μV/K in size, so the carriers' own conduction of heat would leave a poor thermoelectric."]}, "run_times": {"this_property": ["VASP, r²SCAN single point (13 atoms, 30 k-points, light settings): 70 s on 4 vCPUs (Intel Xeon).", "VASP, r²SCAN single point (13 atoms, 108 k-points): 1.9 min on 16 vCPUs (AMD EPYC).", "VASP, r²SCAN single point with band energies (13 atoms, 60 k-points, bands at 137 k-points): 5.7 min on 16 vCPUs (AMD EPYC).", "VASP, r²SCAN+SOC single point with band energies, 3 runs (13 atoms, 60 k-points): from 17 min (bands at 52 k-points) to 49 min (bands at 201 k-points) on 16 vCPUs (AMD EPYC), summing to 85 min.", "BoltzTraP2, band interpolation and Boltzmann transport (13 atoms, 8 bands, 277 irreducible k-points): 7 s on 4 vCPUs (AMD EPYC).", "BoltzTraP2, band interpolation and search for valleys (13 atoms, 8 bands, 277 irreducible k-points): 3 s on 4 vCPUs (AMD EPYC).", "Together these used 25 vCPU-hours."]}}